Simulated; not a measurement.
{"formula": "MgPtAu", "space_group": "Cmcm", "property": "Mössbauer parameters", "of": {"nucleus": "197Au"}, "method": {"name": "r²SCAN", "program": "dft", "known_error": "Those of linear gold(I) were 11 to 38% too small, and those of square-planar gold(III) up to 1.9 mm/s off, most of all where the measured one is near zero."}, "notes": ["Spin–orbit coupling is left out, which can move the gradients at and beside Pt and Au. In our tests it moved some heavy elements' by next to nothing, and Bi's in Bi₂Se₃ by over half.", "Where the asymmetry is near 1, the signs and Vzz's axis say little."], "structure": {"cell": {"a": 3.953, "b": 12.264, "c": 4.07}, "sites": [["Mg", "4c", 0, 0.1006, 0.25], ["Pt", "4c", 0, 0.7499, 0.25], ["Au", "4c", 0, 0.4191, 0.25]], "relaxed_in": "r²SCAN", "starting_structure": "a calculated one from the Alexandria database"}, "values": {"sites": {"Au": {"isomer_shift_mm_per_s": null, "quadrupole_splitting_mm_per_s": 1.47, "Vzz_1e21_V_per_m2": 12.2, "asymmetry": 0.92, "Vzz_axis": "along a"}}}, "ground_state": {"method": "r²SCAN", "program": "dft", "energy_above_hull_meV_per_atom": 76, "magnetic_order": "none"}, "notes_on_the_results": {"notes": ["The parameters are for atoms at rest. Velocities are for the γ ray of 77.3 keV. The splitting has the sign of eQVzz, for the ground level's tabulated quadrupole moment Q of +547 mb (Stone, IAEA, INDC(NDS)-0833, 2021).", "At Au the isomer shift comes out as +2.24 mm/s.", "By Löwdin's projections in the DFT code, Au's d orbitals hold 9.78 electrons, and dxy + dx²−y² − (dxz + dyz)/2 − dz² is −0.02, with z along the axis of Vzz. These counts move charge from anions to cations, so they compare only between sites with like neighbours, and to about 0.03 electron. A positive imbalance makes Vzz more positive, but uneven p orbitals, which aren't counted, often outweigh it.", "The isomer shift is against a source in Pt, from the density at the nucleus by a straight line that is fitted to the measured shifts of 12 sites. It misses those by nearly a fifth of their range, so the shift isn't given as a value."]}, "run_times": {"this_property": ["r²SCAN single point with electric field gradients (6 atoms, 4,200 k-points): 98 s on 4 vCPUs (Intel Xeon).", "r²SCAN single point with electric field gradients on a coarser k-mesh as a check (6 atoms, 1,920 k-points): 35 s on 4 vCPUs (Intel Xeon).", "r²SCAN single point (6 atoms, 864 k-points): 37 s on 4 vCPUs (Intel Xeon).", "Together these used 11 vCPU-minutes."]}}